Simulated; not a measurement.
{"material": "amorphous Al₈₈Si₁₂ oxynitride with 16% N", "family": "amorphous high-κ oxides", "design": {"base": "Al", "second": "Si", "second_percent": 12, "third": null, "third_percent": 0, "fourth": null, "fourth_percent": 0, "nitrogen": 16}, "nominal_atomic_percent": {"Al": 36.0, "N": 9.45, "O": 49.64, "Si": 4.91}, "method": "One cell of this glass, which learned potentials quenched from the melt and DFT then relaxed. One cell's values scatter about the glass's. Springs kept the hot anions from pairing. So fast a quench leaves more disorder than a real glass has, and the composition may really crystallise or unmix. VASP then calculated the cells in r²SCAN+rVV10 at one k-point, without spin. A cell counts as relaxed if no force is over 0.15 eV/Å. A learned potential proposes how the ions follow a strain or a field, and directions in which it slides are pinned. That can leave one cell's modulus a fifth too high. The moduli are Voigt's averages, an upper bound. Neighbours are counted within 1.32 times the cation's usual distance to its three nearest anions, and their means are over the cations. The mean bond length averages each kind of bond's median. The formation energy is from the elements' crystals and molecules, whose runs had their own cutoff and k-meshes, with no correction. The electrons' responses are plain r²SCAN's. The spectrum is of independent electrons on a finer mesh, with the empty bands raised by HSE06's shift. Tauc's line is fitted where α is 30,000 to 200,000 per cm, and no gap is given where it ends well below the cells' lowest transitions. The index is at 633 nm, from ε∞ in a finite field, with that spectrum's dispersion.", "check_against_measurements": {"summary": "Against measurements on dense films and bulk glasses of oxides and oxynitrides, this method's mean error, and its root-mean-square error in a change, were: density 1% low and 5% (45 cases); Young's modulus 18% low and 21% (29 cases); index 1% high and 3% (34 cases); dielectric constant κ 3% low and 37% (76 cases); Tauc gap 13% low and 23% (31 cases, and 1 with no value). Over amorphous materials of all sorts, they were 1% high and 2% for 50 bond lengths, and 1% high and 13% for 53 coordination numbers. No formation energy or thermal conductivity was compared.", "properties": {"density": {"bar": "met", "least_change_taken_as_resolved": "12%"}, "Young's modulus": {"bar": "missed, with an error in a change of 21% (23% among films), against a bar of 11% and 64% for predicting no change", "least_change_taken_as_resolved": "26%"}, "refractive index": {"bar": "missed, with an error in a change of 4.1% among films, against a bar of 3.5% and 19% for predicting no change", "least_change_taken_as_resolved": "7%"}, "dielectric constant κ": {"bar": "missed, with an error in a change of 37% (45% among films), against a bar of 15% and 90% for predicting no change", "least_change_taken_as_resolved": "57%"}, "Tauc gap": {"bar": "missed, with an error in a change of 23%, against a bar of 9% and 39% for predicting no change", "least_change_taken_as_resolved": "26%"}, "mean bond length": {"bar": "missed, with an error in a change of 2.7% among films, against a bar of 2% and 22% for predicting no change", "least_change_taken_as_resolved": "4%"}, "mean coordination number": {"bar": "missed, with an error in a change of 13% (15% among films), against a bar of 10% and 69% for predicting no change", "least_change_taken_as_resolved": "17%"}}}, "atoms_in_the_cell": {"Al": 36, "N": 10, "O": 49, "Si": 5}, "density_g_per_cm3": 3.018, "youngs_modulus_gpa": 160.689, "mean_coordination": 4.317, "mean_bond_length_angstrom": 1.799, "formation_energy_ev_per_atom": -2.806, "static_dielectric_constant": 7.639, "refractive_index": 1.726, "tauc_gap_ev": 4.733, "bulk_modulus_gpa": 121.93, "shear_modulus_gpa": 62.752, "electronic_dielectric_constant": 2.925, "hse06_gap_between_levels_at_gamma_ev": 4.196, "failures": [], "structure_from_the_learned_potential": {"cubic_cell_side_angstrom": 10.391, "positions_angstrom": {"Al": [[7.448, 4.413, 7.266], [0.159, 0.546, 7.261], [2.699, 4.735, 0.86], [1.492, 6.898, 9.492], [0.872, 8.424, 4.869], [5.979, 9.718, 4.546], [3.906, 8.371, 4.786], [9.676, 6.611, 3.698], [6.016, 2.716, 3.46], [4.491, 1.188, 0.744], [2.776, 0.918, 8.486], [3.676, 7.342, 1.779], [10.29, 10.045, 2.483], [7.652, 9.948, 6.882], [6.465, 7.524, 3.164], [8.337, 0.544, 9.567], [5.011, 4.555, 5.101], [0.821, 9.61, 9.854], [9.485, 7.41, 1.056], [7.253, 0.214, 1.936], [5.551, 5.088, 1.659], [4.006, 1.351, 5.631], [7.868, 2.054, 5.921], [7.551, 4.844, 4.273], [2.309, 5.567, 3.957], [6.255, 9.294, 9.676], [9.276, 2.325, 3.331], [4.995, 4.137, 9.195], [6.543, 7.096, 6.23], [8.067, 5.743, 9.399], [3.778, 8.101, 9.099], [2.892, 10.329, 3.469], [9.274, 7.31, 6.945], [10.187, 4.156, 5.988], [1.784, 1.657, 1.231], [0.12, 4.567, 0.969]], "N": [[7.715, 2.829, 4.22], [2.76, 6.889, 7.984], [7.709, 8.2, 7.001], [4.248, 10.193, 4.743], [4.363, 4.604, 0.384], [2.359, 9.421, 8.637], [6.866, 0.247, 8.432], [6.543, 5.268, 5.917], [5.708, 4.544, 3.392], [5.637, 7.853, 4.856]], "O": [[3.239, 1.063, 2.143], [1.535, 3.417, 1.152], [1.308, 4.825, 6.669], [4.88, 2.717, 4.964], [8.969, 0.752, 6.566], [1.338, 5.39, 10.269], [4.301, 1.159, 7.435], [8.137, 2.031, 10.372], [2.492, 8.119, 5.777], [9.334, 3.38, 1.886], [9.174, 4.451, 10.089], [10.379, 2.648, 4.938], [4.934, 9.994, 0.186], [3.486, 5.523, 5.434], [9.903, 0.018, 8.917], [6.559, 2.612, 7.157], [5.424, 6.926, 1.863], [3.384, 8.495, 3.062], [10.043, 5.963, 1.947], [7.649, 9.822, 0.389], [3.891, 4.385, 7.769], [2.939, 5.811, 2.325], [7.819, 6.473, 3.429], [5.321, 2.319, 9.505], [8.815, 0.698, 2.678], [0.41, 7.516, 7.886], [8.705, 5.787, 7.718], [8.126, 7.091, 0.034], [0.776, 9.486, 6.462], [2.908, 1.483, 10.149], [1.457, 1.599, 7.622], [9.372, 5.098, 4.721], [6.822, 0.429, 5.56], [2.41, 1.444, 4.855], [9.547, 8.442, 2.464], [5.947, 1.512, 2.07], [3.017, 7.534, 0.183], [7.0, 4.304, 1.052], [6.67, 9.309, 2.97], [9.683, 7.701, 5.239], [0.407, 8.008, 0.006], [1.995, 3.894, 3.889], [0.763, 0.162, 0.948], [0.734, 1.74, 2.856], [1.175, 9.723, 3.692], [1.13, 6.817, 4.016], [5.451, 8.034, 8.796], [6.639, 4.797, 8.817], [8.825, 3.389, 6.803]], "Si": [[1.777, 8.354, 7.315], [8.252, 3.457, 0.649], [1.406, 2.466, 4.162], [5.809, 1.557, 8.152], [2.802, 5.377, 7.066]]}}, "structure_relaxed_by_dft": {"cubic_cell_side_angstrom": 10.386, "positions_angstrom": {"Al": [[7.443, 4.405, 7.264], [0.161, 0.551, 7.247], [2.695, 4.737, 0.863], [1.477, 6.893, 9.476], [0.867, 8.421, 4.862], [5.974, 9.703, 4.55], [3.902, 8.356, 4.778], [9.671, 6.61, 3.695], [6.004, 2.717, 3.464], [4.491, 1.199, 0.752], [2.778, 0.919, 8.485], [3.67, 7.343, 1.773], [10.291, 10.055, 2.487], [7.655, 9.941, 6.872], [6.461, 7.519, 3.154], [8.343, 0.545, 9.562], [5.002, 4.548, 5.102], [0.82, 9.605, 9.848], [9.48, 7.416, 1.063], [7.251, 0.21, 1.939], [5.545, 5.084, 1.66], [4.002, 1.345, 5.635], [7.863, 2.054, 5.91], [7.547, 4.837, 4.261], [2.303, 5.565, 3.951], [6.259, 9.284, 9.685], [9.269, 2.326, 3.33], [4.992, 4.131, 9.192], [6.543, 7.082, 6.218], [8.059, 5.747, 9.389], [3.768, 8.093, 9.096], [2.898, 10.321, 3.472], [9.268, 7.309, 6.942], [10.183, 4.156, 5.985], [1.784, 1.659, 1.233], [0.12, 4.565, 0.966]], "N": [[7.706, 2.832, 4.213], [2.756, 6.887, 7.976], [7.698, 8.191, 7.0], [4.244, 10.179, 4.752], [4.361, 4.589, 0.388], [2.356, 9.414, 8.634], [6.867, 0.24, 8.431], [6.541, 5.258, 5.911], [5.698, 4.544, 3.393], [5.633, 7.839, 4.843]], "O": [[3.239, 1.061, 2.145], [1.534, 3.416, 1.16], [1.307, 4.815, 6.671], [4.87, 2.713, 4.969], [8.966, 0.757, 6.556], [1.334, 5.385, 10.259], [4.305, 1.144, 7.439], [8.141, 2.037, 10.352], [2.487, 8.116, 5.771], [9.333, 3.377, 1.883], [9.167, 4.46, 10.084], [10.371, 2.65, 4.932], [4.952, 10.002, 0.202], [3.479, 5.528, 5.432], [9.904, 0.018, 8.903], [6.561, 2.607, 7.158], [5.414, 6.921, 1.859], [3.384, 8.499, 3.053], [10.037, 5.962, 1.946], [7.664, 9.818, 0.392], [3.898, 4.386, 7.76], [2.934, 5.812, 2.323], [7.816, 6.47, 3.422], [5.322, 2.318, 9.502], [8.81, 0.699, 2.677], [0.409, 7.506, 7.881], [8.698, 5.783, 7.711], [8.121, 7.096, 0.035], [0.77, 9.481, 6.456], [2.909, 1.484, 10.147], [1.468, 1.596, 7.605], [9.369, 5.094, 4.715], [6.812, 0.429, 5.559], [2.412, 1.443, 4.857], [9.557, 8.444, 2.473], [5.95, 1.512, 2.075], [3.0, 7.533, 0.182], [6.996, 4.305, 1.059], [6.666, 9.303, 2.971], [9.675, 7.697, 5.237], [0.393, 8.004, 10.384], [2.004, 3.89, 3.892], [0.76, 0.167, 0.942], [0.733, 1.731, 2.855], [1.18, 9.723, 3.692], [1.126, 6.813, 4.016], [5.444, 8.03, 8.805], [6.635, 4.792, 8.814], [8.818, 3.39, 6.794]], "Si": [[1.779, 8.352, 7.31], [8.246, 3.461, 0.646], [1.407, 2.462, 4.163], [5.814, 1.549, 8.152], [2.8, 5.381, 7.063]]}}, "run_times": ["melt and quench on the learned potential PET-MAD-S 1.6 (with VASP's single points, to correct its pressure), 6 runs (98 to 105 atoms): 2,813 to 9,979 s each on 4 vCPUs (AMD EPYC, Intel Xeon).", "r²SCAN+rVV10 relaxation in VASP, 6 runs (98 to 105 atoms): 160 to 846 s each on 16 vCPUs (AMD EPYC, Intel Xeon).", "r²SCAN response to a field in VASP, 4 runs (98 to 105 atoms): 374 to 726 s each on 16 vCPUs (AMD EPYC, Intel Xeon).", "r²SCAN+rVV10 force constants in VASP, 4 runs (98 to 105 atoms): 400 to 557 s each on 16 vCPUs (AMD EPYC, Intel Xeon).", "r²SCAN+rVV10 elastic constants in VASP, 6 runs (98 to 105 atoms): 520 to 1,015 s each on 16 vCPUs (AMD EPYC, Intel Xeon).", "HSE06 levels in VASP, 4 runs (98 to 105 atoms): 80 to 289 s each on 16 vCPUs (AMD EPYC).", "r²SCAN optical spectrum in VASP, 4 runs (98 to 105 atoms): 233 to 455 s each on 16 vCPUs (AMD EPYC, Intel Xeon)."]}